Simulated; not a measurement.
{"formula": "HfCoZn2", "space_group": "Pmmn", "property": "magnetic ground state among collinear orders", "method": {"name": "r²SCAN", "program": "our DFT code", "known_error": "On metals of V to Ni other than oxides and halides in our tests, it told rightly whether a magnet has a net moment or is an antiferromagnet in 82 of 96, made strong magnets' net moments 14% too large on average, and gave moments to 13 of 22 that have no magnetic order. Its competing phases and elements may have used any of our builds. Put on one zero, their energies agreed within 0.13 meV per atom in nine of ten, but about one magnetic run in fifty ended in another state."}, "notes": ["The moments are spins alone, and a site's is that within a sphere whose radius is about 0.4 of its atom's shortest bond.", "The values with spin–orbit coupling rest on a further run, with no atom moved and the spins started along c. All the others leave it out.", "r²SCAN puts the magnetic metals Cr, Fe and Co too low in energy beside many of their compounds, so one that has been made can seem unstable, most of all where that element is among its competing phases.", "Plain r²SCAN's moments in the antiferromagnetic metals that we tested were about right where the measured ones are large, but 1 to 2 μB too high where those are about 2 μB or less. Plain r²SCAN also gives moments, small or large, to many metals that have no magnetic order."], "caution": "Some of these results are doubtful; see the notes after them.", "values": {"magnetic_order": "antiferromagnetic", "kind_of_order_is_decided_in_this_method": true, "net_moment_μB_per_formula_unit": 0.0, "site_moments_μB": {"Hf": [0.09, -0.09], "Co": [1.22, -1.22]}, "with_spin_orbit": {"sizes_of_spin_moments_μB": {"Co": 1.19}}, "without_it_on_the_same_k_points": {"sizes_of_spin_moments_μB": {"Co": 1.2}}, "list_of_orders": [{"order": "the ground state's order (spins opposed in all of the Co–Co pairs at 3.98 Å, none at 4.63 Å and all at 4.87 Å)", "energy_meV_per_magnetic_atom": -68}, {"order": "spins opposed in all of the Co–Co pairs at 3.98 Å, all at 4.63 Å and none at 4.87 Å", "energy_meV_per_magnetic_atom": -26}, {"order": "spins opposed in half of the Co–Co pairs at 3.98 Å, half at 4.63 Å and all at 4.87 Å", "energy_meV_per_magnetic_atom": -18.1}, {"order": "spins opposed in half of the Co–Co pairs at 3.98 Å, half at 4.63 Å and none at 4.87 Å (0.9 μB on Co)", "energy_meV_per_magnetic_atom": -9.4}, {"order": "parallel spins (0.4 μB on Co)", "energy_meV_per_magnetic_atom": 0}]}, "structure": {"origin_choice": 2, "cell": {"a": 4.316, "b": 5.551, "c": 4.869}, "sites": [["Hf", "2a", 0.25, 0.25, 0.1149], ["Co", "2b", 0.25, 0.75, 0.1908], ["Zn", "4e", 0.25, 0.5044, 0.6389]], "relaxed_in": "r²SCAN", "starting_structure": "a guess, made by putting other elements into a known structure and scaling its cell"}, "ground_state": {"method": "r²SCAN", "program": "our DFT code", "energy_above_hull_meV_per_atom": 61}, "repeats": [{"of": "relaxation and ground state", "report": ["VASP relaxed HfCoZn₂ again in r²SCAN, from our DFT code's structure and magnetic order, with VASP's own PAW files and energies of the elements. Our DFT code's values are in brackets.", "It has space group Pmmn, with a = 4.316 Å (4.316 Å), b = 5.552 Å (5.551 Å), c = 4.859 Å (4.869 Å), and no atom shifted by more than 0.005 Å within the cell.", "Formation energy: −0.195 eV per atom (−0.188).", "Volume: 14.56 Å³ per atom (14.58).", "Gap: 0.00 eV (0.00).", "Largest site moment: 1.23 μB (1.22).", "In VASP, a first run didn't end in the state that it was started in. A second, with more careful steps, did and lay lower, so the first was set aside.", "The repeat ended in the magnetic order that it was started in.", "The repeat started only from the ground state's magnetic order, so it doesn't test which order is lowest."], "run_times": {"this_calculation": ["The learned potential PET-OMat, finite-difference Hessian to precondition DFT's relaxation, 2 runs (16 atoms): 9 s each on 4 vCPUs (AMD EPYC).", "VASP, r²SCAN relaxation, 3 runs (16 atoms, 378 k-points, spin-polarised): from 2.4 h (6 steps) to 4.6 h (13 steps) on 32 vCPUs (AMD EPYC), summing to 9.8 h.", "VASP, r²SCAN single point with band energies (16 atoms, 378 k-points, bands at 113 k-points, spin-polarised): 52 min on 32 vCPUs (Intel Xeon).", "Together these used 342 vCPU-hours."]}}], "notes_on_the_results": {"notes": ["By their coarse meshes of k-points, the list's energies can be several meV off.", "Started from a learned potential's guess instead, DFT relaxes the crystal into another form, with space group Pmmn and 14.88 Å³ per atom, which is 11 meV per atom lower, and which the energy above the hull doesn't count. That form is antiferromagnetic, with moments of up to 0.97 μB within atomic spheres.", "Spins are opposed in all of the Co–Co pairs at 3.98 Å and in none at 4.32 Å. The spins form (001) layers 1.9 to 3.0 Å apart, two up and two down. Only some starts reach its moments, and DFT often gives such a metal moments that the real one lacks, so this one's may not be real.", "This is the lowest state found from 19 collinear starts. The list's distances and energies, per Co, are from rougher runs with fewer k-points, on one structure close to the final one. With the two compared states relaxed and with the full k-points, this state lies 56 meV per Co below the state without moments. The list leaves out further states, from −4.5 up."]}}